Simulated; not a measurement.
{"formula": "Ba2CuSb3", "space_group": "Fmmm", "property": "Mössbauer parameters", "of": {"nucleus": "121Sb"}, "method": {"name": "r²SCAN+rVV10", "program": "dft", "known_error": "In our tests its isomer shifts missed 16 measured ones by 0.5 mm/s on average, and its quadrupole couplings missed 83 measured ones of various elements, three of them Sb's, by 10% in the median."}, "notes": ["The parameters are for atoms at rest. Velocities are for the γ ray of 37.13 keV. The coupling is eQVzz, for the ground level's tabulated quadrupole moment Q of −543 mb (Stone, IAEA, INDC(NDS)-0833, 2021). A site's number counts its element's sites in the structure's order.", "The isomer shift is against InSb, from the density at the nucleus by a straight line that is fitted to the measured shifts of 16 sites. In our tests that line put InSb itself at +0.47 mm/s, and not at zero. How well it ranks similar crystals hasn't been tested.", "Spin–orbit coupling is left out, which can move the gradients at and beside Sb. In our tests it moved some heavy elements' by next to nothing, and Bi's in Bi₂Se₃ by over half.", "Where the asymmetry is near 1, the signs and Vzz's axis say little."], "values": {"sites": {"Sb1": {"isomer_shift_mm_per_s": -0.73, "quadrupole_coupling_mm_per_s": -20.16, "Vzz_1e21_V_per_m2": 46.0, "asymmetry": 0.29, "Vzz_axis": "along b"}, "Sb2": {"isomer_shift_mm_per_s": -0.16, "quadrupole_coupling_mm_per_s": 13.83, "Vzz_1e21_V_per_m2": -31.6, "asymmetry": 0.87, "Vzz_axis": "along a"}}, "mean_isomer_shift_mm_per_s": -0.35}, "structure": {"cell": {"a": 9.7, "b": 10.147, "c": 15.935}, "sites": [["Ba", "8f", 0.25, 0.25, 0.25], ["Ba", "8g", 0.2322, 0, 0], ["Cu", "8i", 0, 0, 0.3267], ["Sb", "8i", 0, 0, 0.1698], ["Sb", "16m", 0, 0.2098, 0.41]], "relaxed_in": "r²SCAN+rVV10", "starting_structure": "a calculated one from the Alexandria database"}, "ground_state": {"method": "r²SCAN+rVV10", "program": "dft", "energy_above_hull_meV_per_atom": 60, "magnetic_order": "none"}, "notes_on_the_results": {"notes": ["By Löwdin's projections, Sb1's valence shell holds 1.64 s and 3.68 p electrons, of which the p orbital along the axis of Vzz holds 0.92 electrons, and the two across it 1.38 each on average; Sb2's valence shell holds 1.61 s and 3.64 p electrons, of which the p orbital along the axis of Vzz holds 1.45 electrons, and the two across it 1.10 each on average. These counts move charge from anions to cations, so they compare only between sites with like neighbours, and to about 0.03 electron. In our tests such counts followed large changes of a gradient, but not always those of about 10%. In a few test crystals an s electron was worth about −19 mm/s of shift, and a p electron +1."]}, "run_times": {"this_property": ["r²SCAN+rVV10 single point with electric field gradients, 2 runs (12 atoms): 11 s (245 k-points) and 23 s (512 k-points) on 16 vCPUs (AMD EPYC).", "r²SCAN+rVV10 single point (12 atoms, 245 k-points): 26 s on 16 vCPUs (AMD EPYC).", "Together these used 16 vCPU-minutes."]}}